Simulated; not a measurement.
{"formula": "CuInTiSe2S", "space_group": "Cmcm", "property": "Bader charges", "method": {"name": "r²SCAN, with Bader's analysis of the density", "program": "our DFT code", "known_error": "In our tests on over 100 crystals, our DFT code's and VASP's mean charges of an element differed by 0.01 e in the median, and by about 0.3 e at most, in perchlorates, where our DFT code's match a calculation with all the electrons."}, "notes": ["A Bader charge is not an oxidation state: in a salt it's usually smaller, and in an alloy it also counts how the atoms share the space.", "Our own script averages the atoms' charges, and gives any maximum of the density on a bond between two like atoms of a non-metal or metalloid to those atoms.", "Electrons between the atoms, as in an electride, count as an atom's unless the density has a maximum there.", "The remaining notes are on the crystal's structure and ground state.", "r²SCAN puts Cu's and Ag's filled d levels too high, so such a compound's gap is typically 0.6 to 1.1 eV too narrow, and can close."], "values": {"mean_charges_e": {"Cu": 0.42, "In": 0.78, "Ti": 1.72, "Se": -0.93, "S": -1.06}, "mean_basin_volumes_Å3": {"Cu": 12.2, "In": 24.0, "Ti": 9.8, "Se": 27.7, "S": 21.8}}, "structure": {"cell": {"a": 3.675, "b": 14.021, "c": 9.568}, "sites": [["Cu", "4c", 0, 0.4662, 0.25], ["In", "4c", 0, 0.7342, 0.25], ["Ti", "4a", 0, 0, 0], ["Se", "8f", 0, 0.3716, 0.0448], ["S", "4c", 0, 0.0604, 0.25]], "relaxed_in": "r²SCAN", "starting_structure": "a calculated one from the Open Quantum Materials Database"}, "ground_state": {"method": "r²SCAN", "program": "our DFT code", "energy_above_hull_meV_per_atom": 100, "magnetic_order": "none"}, "run_times": {"this_property": ["Our DFT code, r²SCAN single point with Bader charges (12 atoms, 432 k-points): 18 s on 16 vCPUs (AMD EPYC)."]}}